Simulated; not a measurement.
{"film": "hydrogenated amorphous silicon nitride (SiN:H) with 20% H", "gas": "NO", "method": "Plane-wave PAW DFT in VASP 6.6.1, at Γ, in fixed periodic cells with one neutral molecule or atom of the gas. The learned potential PET-MAD-S 1.6, with D3, proposed the sites and paths, and chose the optimiser's steps. It knows no spin, so it was shown N₂ in place of NO. The search can therefore miss places where NO takes an electron from the film or reacts with it. Any structure here was then relaxed on r²SCAN+rVV10's own forces, with a cutoff of 400 eV and VASP's standard PAW datasets for most non-metals. Those settings also gave the vibrations, and leave multiple bonds such as N₂'s about 1% too long. Energies are single points at those structures, with more accurate datasets and a cutoff of 600 eV, in r²SCAN+rVV10, rev-vdW-DF2, PBE0-D3(BJ) and r²SCAN. The last lacks long-range dispersion, and any of them may prefer another site or path than the first's. NO is held in its doublet, and DFT tried it both ways round at each proposed place. Energies have no zero-point or thermal term, unless they say so.", "cells": "The film is modelled by 5 periodic cells, with no surface, which were chosen from 12 for a low energy and a wide gap. Each was built from chosen groups, with no dangling bond, by Wooten, Winer and Weaire's bond switching on our own rough springs, at a chosen 2.5 g/cm³, so its chemistry is assumed, and a deposited film has more defects. The learned potential PET-MAD-S 1.6 then relaxed each, with or without a brief anneal, and kept whichever of 40 or more local disturbances lowered it, and r²SCAN+rVV10 relaxed it to zero stress. Relaxing them left one twofold N, in the fourth. This case tried 5 of them, with their atoms relaxed again in VASP.", "check_against_measurements": "This case has no verdict of its own. r²SCAN+rVV10's medians, with zero-point energy, were compared with measurements by marks that were set beforehand. Plain, melt-quenched amorphous SiO₂ passes, against silica glass. For He, Ne, H₂, O₂, Ar and N₂ the barriers to diffusion are off by 0.11 eV (14%) on average, and the permeabilities, at 200 to 1,000 °C, by a factor of 5. With Kr too, the permeabilities' activation energies are off by 0.16 eV (19%). Ar's barriers are too high, and O₂'s and N₂'s too low. SiO₂ of ordinary density that was built by bond switching is too open: its permeabilities are about 30 times too high, and their activation energies just miss their mark of 25%. A looser set of four barriers to diffusion, whose real films may differ from these cells, is off by 44%, and misses its mark of 35%. He's in amorphous ZrSiO₄ is within 1%, and water's is too low by under 10% in SiO₂ and by about a quarter in porous SiCOH, but H₂'s in hydrogenated carbon is six times too high. Against membranes that probably have pores or defects, with no mark, the activation energies of He and H₂ in SiC:H are six to eight times too high, and in the most methylated SiCOH, He's is about 20% too high and CO₂'s a third of the measured one. So a deposited film may pass a gas far more easily than these cells do.", "known_errors": "These are of the barrier to permeation in r²SCAN+rVV10, with percentages of the values' mean size. A case's cells scatter by 0.42 eV (37%) on average, as a standard deviation, so a median of five is itself rough. In cells of 22 films, nearly all of light elements, eight k-points or single points in a second code (our DFT code) each moved it by under 0.01 eV (under 1%) on average. Relaxing at the final settings moved it by 0.02 eV (1%), mostly through one cell that fell by a fifth. In the learned potential, eight copies of the cell with one molecule lowered it by 0.04 eV (3%) on average, and by up to 0.12 eV, in the 20 that converged. A harder search from another seed gave the same value, to 0.03 eV, in 24 of 28 cells, a lower one in two, a higher one in one, and no path in one. ", "film_alone": {"atoms_in_a_cell": {"Si": 44, "N": 62, "H": 26}, "density_g_per_cm3": 2.52, "median_gap_at_Γ_eV": {"r²SCAN+rVV10": 4.0, "rev-vdW-DF2": 3.49, "PBE0-D3(BJ)": 5.73, "r²SCAN": 4.16}}, "definitions": "A cell's path is the lowest that was found on which the gas can go on without end, in any one direction, through the periodic film. A window is a narrow place between two voids, and a top is a maximum of the energy along a path. The barrier to permeation is the highest top's energy minus the free gas's, and is negative where the whole path lies below that. The barrier to diffusion is that top's energy minus the cell's lowest site's, for a gas that has come to equilibrium among the sites. The gas has to stay whole, with no new covalent bond, though it may bind to a metal's ion, and H₂O, NH₃, HF and H₂ to any cation. Nothing here includes pinholes, cracks, grain boundaries, pores wider than a cell or transport after a reaction, any of which can carry far more in a real film. The potential searched the windows, dropping any hop in which the gas reacts, and it alone shows that a path joins up. DFT converged those of its tops that could be the highest, and their rivals, and then relaxed to both sides of the highest. A ring is a loop of the film's bonds at that top. The gas is followed in straight lines from the top to the minima on both sides, and may cross the smallest ring well before or after the top, which counts only if that ring is still whole. A larger ring is also named if one was found around the gas at the top. A top's lowest vibration is taken for the one along the path, and is left out. The gas's vibrations are harmonic, with the film held. One whose force constant is negative or under 0.05 eV/Å² is listed as soft, and is raised to that wherever it's used. The film's strain energy is that of its atoms as they stand, with the gas taken away, minus the relaxed film's. Two of the film's atoms count as bonded up to 0.33 Å beyond their covalent radii's sum, but not a metal to a metal, Si or Ge, nor two cations that only share an edge. A bond is listed as broken or made only if their distance also changes by more than 0.5 Å.", "cells_with_a_value": 5, "doubts": ["Some of these results are doubtful; see the notes after them."], "median_barrier_to_permeation_eV": {"r²SCAN+rVV10": 1.83, "rev-vdW-DF2": 1.79, "PBE0-D3(BJ)": 1.98, "r²SCAN": 2.15}, "methods_with_dispersion_agree_on_that": {"on_the_sign": true, "spread_eV": 0.19, "as_a_percent_of_r²SCAN+rVV10's": 10}, "median_barrier_to_diffusion_eV": {"r²SCAN+rVV10": 1.75, "rev-vdW-DF2": 1.65, "PBE0-D3(BJ)": 1.69, "r²SCAN": 1.76}, "r²SCAN+rVV10's_medians_with_the_gas's_zero-point_energy_eV": {"permeation": 1.9, "diffusion": 1.77}, "rough_permeability": {"about": "By transition-state theory at each cell's highest top alone: (kT/h) × (q_top/q_gas) × exp(−E/kT) × L²/(3V) ÷ RT. E is the barrier to permeation with no zero-point energy, L the path's repeat and V the cell's volume. q_top is the partition function of the gas's vibrations there, less the lowest, and q_gas the free ideal gas's in a unit volume, both from the bottoms of their wells. Every method takes r²SCAN+rVV10's vibrations. For a dilute gas, the flux through a film is this times the difference in pressure, divided by the thickness. It leaves out other paths and tops, tunnelling, the film's own motion and any change in the film on heating. It's therefore uncertain by a power of ten at best, and by many where the barrier is high, the film is cold or the cells differ.", "median_log10_of_mol_per_m_s_Pa": {"25 °C": {"r²SCAN+rVV10": -48.0, "rev-vdW-DF2": -47.2, "PBE0-D3(BJ)": -50.5, "r²SCAN": -53.4}, "200 °C": {"r²SCAN+rVV10": -36.2, "rev-vdW-DF2": -35.7, "PBE0-D3(BJ)": -37.8, "r²SCAN": -39.6}, "400 °C": {"r²SCAN+rVV10": -30.2, "rev-vdW-DF2": -29.8, "PBE0-D3(BJ)": -31.3, "r²SCAN": -32.6}}, "r²SCAN+rVV10's_in_each_cell": {"25 °C": [-38.8, -82.2, -48.0, -60.2, -25.5], "200 °C": [-30.5, -57.9, -36.2, -43.8, -21.9], "400 °C": [-26.2, -45.5, -30.2, -35.4, -20.1]}}, "by_cell": {"cell 1": {"search": "The potential tried 71 windows and relaxed 21 hops among 35 sites, in 19,221 force calls. The path repeats after 11.0 Å. DFT was run at 1 of its 6 tops, and at 0 of rival paths.", "highest_top": {"energy_above_the_free_gas_eV": {"r²SCAN+rVV10": 1.29, "rev-vdW-DF2": 1.35, "PBE0-D3(BJ)": 1.47, "r²SCAN": 1.59}, "r²SCAN+rVV10": {"it_is": "a converged saddle", "zero-point_energy_above_the_free_gas's_eV": 0.06, "gas's_wavenumbers_per_cm": [240, 270, 300, 490, 1670], "gas's_bonds_Å": [1.202], "nearest_contacts_Å": "N···N 1.94, O···H 2.06, O···H 2.09, N···H 2.24, O···H 2.31, N···H 2.38", "gas's_Bader_charge": -0.35, "gas's_share_of_its_free_spin": 0.94, "from_its_centre_to_the_untouched_film's_nearest_atom_Å": 1.18, "film's_largest_move_Å": "H 1.09", "film's_strain_energy_eV": 0.57, "film's_bonds_changed": "none", "gas's_atoms_from_its_centre_Å": "N -0.04 -0.46 -0.45; O 0.04 0.40 0.39", "film's_atoms_within_4_Å_of_that_centre": "N 1.52 0.06 -1.47; H 1.25 1.04 -1.50; H -1.36 1.34 -1.29; H -0.73 -0.99 2.07; H 1.42 1.19 1.71; H -0.97 1.23 2.02; N -2.64 -0.38 0.42; Si -2.48 0.41 -1.13; Si 2.80 -0.49 -0.42; N 2.27 -1.89 0.40; Si 0.30 -0.47 2.98; Si -2.36 0.83 1.77; N 1.35 0.86 2.66; Si 1.55 -0.74 -2.99; N 3.41 0.76 0.53; N -2.54 -0.69 -2.44; Si 1.93 -3.12 -0.87; N 1.37 -2.50 -2.53; H -1.97 3.17 -0.82; H -1.93 -3.22 -0.75; H 0.72 -3.66 0.96; N 0.11 -0.23 -3.88; N 1.40 -1.80 3.20"}}, "barrier_to_diffusion_eV": {"r²SCAN+rVV10": 1.46, "rev-vdW-DF2": 1.44, "PBE0-D3(BJ)": 1.52, "r²SCAN": 1.46}, "the_step_across_that_top_in_r²SCAN+rVV10": {"gas's_move_Å": 4.9, "film's_largest_move_Å": 0.5, "smallest_ring_found_that_the_gas_passes_through": "Si₈N₈", "top_above_the_minima_on_its_two_sides,_at_the_relaxations'_settings_eV": [0.8, 1.36]}}, "cell 2": {"search": "The potential tried 72 windows and relaxed 33 hops among 42 sites, in 32,282 force calls. The path repeats after 10.8 Å. DFT was run at 1 of its 3 tops, and at 3 of rival paths.", "highest_top": {"energy_above_the_free_gas_eV": {"rev-vdW-DF2": 3.68, "PBE0-D3(BJ)": 4.12, "r²SCAN": 4.15}, "r²SCAN+rVV10": {"it_is": "a converged saddle", "zero-point_energy_above_the_free_gas's_eV": 0.07, "gas's_wavenumbers_per_cm": [310, 320, 380, 440, 1720], "gas's_bonds_Å": [1.181], "nearest_contacts_Å": "N···Si 1.99, O···H 2.04, N···H 2.07, N···H 2.21, O···N 2.27, N···N 2.34", "gas's_Bader_charge": -0.4, "gas's_share_of_its_free_spin": 0.7, "from_its_centre_to_the_untouched_film's_nearest_atom_Å": 0.99, "film's_largest_move_Å": "H 1.61", "film's_strain_energy_eV": 2.72, "film's_bonds_changed": "none", "gas's_atoms_from_its_centre_Å": "N 0.10 0.39 -0.48; O -0.08 -0.34 0.42", "film's_atoms_within_4_Å_of_that_centre": "H 1.45 -1.15 -0.80; N -2.24 0.40 -0.43; H 1.32 -0.52 1.88; Si 1.33 -0.15 -1.95; H -1.91 1.17 -1.01; N 1.04 0.38 2.26; H -0.42 -2.64 -0.21; N -1.26 -2.47 -0.75; N 2.46 1.48 0.11; Si 1.65 1.80 1.54; Si -2.69 1.00 1.09; N -1.50 1.65 2.14; Si -0.48 0.51 3.04; N 0.46 -1.37 -2.93; N 0.55 3.11 1.09; N 1.00 1.33 -2.96; Si -1.04 -2.15 -2.45; Si -3.21 -0.51 -1.48; H 2.19 -2.81 0.53; N -0.99 -1.11 3.30; N 3.14 -0.21 -1.84; Si 3.70 0.31 -0.28; N -3.37 -0.39 1.86; H -0.93 2.99 -2.43; N -2.48 -1.27 -2.86; Si -0.93 3.32 2.02"}}, "barrier_to_diffusion_eV": {"rev-vdW-DF2": 3.67, "PBE0-D3(BJ)": 4.05, "r²SCAN": 3.92}}, "cell 3": {"search": "The potential tried 71 windows and relaxed 15 hops among 29 sites, in 21,103 force calls. The path repeats after 11.1 Å. DFT was run at 1 of its 3 tops, and at 0 of rival paths.", "highest_top": {"energy_above_the_free_gas_eV": {"r²SCAN+rVV10": 1.83, "rev-vdW-DF2": 1.79, "PBE0-D3(BJ)": 1.98, "r²SCAN": 2.15}, "r²SCAN+rVV10": {"it_is": "a converged saddle", "zero-point_energy_above_the_free_gas's_eV": 0.06, "gas's_wavenumbers_per_cm": [220, 290, 320, 380, 1810], "gas's_bonds_Å": [1.177], "nearest_contacts_Å": "O···H 2.03, O···H 2.21, O···H 2.34, N···H 2.38, O···H 2.54, N···N 2.55", "gas's_Bader_charge": -0.21, "gas's_share_of_its_free_spin": 0.9, "from_its_centre_to_the_untouched_film's_nearest_atom_Å": 1.8, "film's_largest_move_Å": "H 0.70", "film's_strain_energy_eV": 1.12, "film's_bonds_changed": {"made": {"Si–N": 1}}, "gas's_atoms_from_its_centre_Å": "N 0.01 0.47 -0.41; O -0.01 -0.41 0.36", "film's_atoms_within_4_Å_of_that_centre": "H -1.51 0.01 1.66; H 2.07 -0.07 1.05; H -0.22 -2.01 -1.33; N 2.05 0.95 1.07; H -1.59 1.92 0.59; N -0.48 -1.44 -2.14; N -2.64 -0.06 -0.81; Si 0.92 -0.43 -2.62; Si 2.22 1.77 -0.50; Si -2.77 -0.22 0.91; N -1.80 2.30 -0.33; N 1.89 1.00 -2.05; H -0.81 -1.44 2.53; H 1.12 -2.56 1.49; Si -2.22 -1.08 -2.15; N 0.29 2.78 1.87; Si 1.40 1.66 2.57; N 1.67 -2.20 2.27; Si -3.00 1.54 -1.31; H -0.32 -3.57 0.72; N 2.23 -1.62 -2.54; H -1.76 1.61 2.91; N -3.05 -1.89 1.21; N 1.73 3.47 -0.40; N -0.70 -2.13 3.28; N 0.12 0.46 -3.97"}}, "barrier_to_diffusion_eV": {"r²SCAN+rVV10": 1.75, "rev-vdW-DF2": 1.65, "PBE0-D3(BJ)": 1.69, "r²SCAN": 1.76}}, "cell 4": {"search": "The potential tried 71 windows and relaxed 23 hops among 32 sites, in 22,843 force calls. The path repeats after 15.7 Å. DFT was run at 1 of its 8 tops, and at 1 of rival paths.", "highest_top": {"energy_above_the_free_gas_eV": {"r²SCAN+rVV10": 2.57, "rev-vdW-DF2": 2.57, "PBE0-D3(BJ)": 2.72, "r²SCAN": 2.88}, "r²SCAN+rVV10": {"it_is": "a converged saddle", "zero-point_energy_above_the_free_gas's_eV": 0.06, "gas's_wavenumbers_per_cm": [230, 290, 330, 410, 1690], "gas's_bonds_Å": [1.199], "nearest_contacts_Å": "O···H 2.04, N···N 2.18, O···H 2.45, N···Si 2.45, O···N 2.48, O···N 2.62", "gas's_Bader_charge": -0.28, "gas's_share_of_its_free_spin": 0.94, "from_its_centre_to_the_untouched_film's_nearest_atom_Å": 1.28, "film's_largest_move_Å": "H 1.35", "film's_strain_energy_eV": 1.2, "film's_bonds_changed": "none", "gas's_atoms_from_its_centre_Å": "N -0.13 -0.60 -0.18; O 0.11 0.53 0.16", "film's_atoms_within_4_Å_of_that_centre": "H 1.55 -0.22 1.40; N -0.64 0.09 -2.18; Si 2.28 -0.76 0.24; N -2.37 0.64 0.29; Si -1.98 0.97 -1.41; Si 1.08 0.56 -2.41; N 2.27 -0.49 -1.53; Si -1.79 0.90 2.00; H 1.44 2.33 -0.83; N -0.32 1.85 2.37; N 1.21 2.20 -1.82; H -0.99 -0.52 -2.92; N -1.48 -0.63 2.71; N 2.17 -2.43 0.57; N -1.58 2.67 -1.57; H -0.94 3.45 -0.22; Si -3.77 -0.36 0.31; N 0.54 -2.70 2.69; Si 1.07 1.36 3.46; Si -0.23 -1.42 3.61; N 3.82 -0.15 0.74"}}, "barrier_to_diffusion_eV": {"r²SCAN+rVV10": 3.03, "rev-vdW-DF2": 3.05, "PBE0-D3(BJ)": 3.11, "r²SCAN": 3.1}}, "cell 5": {"search": "The potential tried 72 windows and relaxed 75 hops among 49 sites, in 41,133 force calls. The path repeats after 11.3 Å. DFT was run at 2 of its 5 tops, and at 1 of rival paths. It found a dip beside the highest, and so searched on beyond that.", "highest_top": {"energy_above_the_free_gas_eV": {"r²SCAN+rVV10": 0.52, "rev-vdW-DF2": 0.62, "PBE0-D3(BJ)": 0.68, "r²SCAN": 0.79}, "r²SCAN+rVV10": {"it_is": "a converged saddle", "zero-point_energy_above_the_free_gas's_eV": 0.05, "gas's_wavenumbers_per_cm": [170, 240, 290, 350, 1810], "gas's_bonds_Å": [1.183], "nearest_contacts_Å": "O···H 1.93, N···H 2.22, N···H 2.32, N···H 2.32, N···N 2.33, N···H 2.38", "gas's_Bader_charge": -0.2, "gas's_share_of_its_free_spin": 0.96, "from_its_centre_to_the_untouched_film's_nearest_atom_Å": 1.69, "film's_largest_move_Å": "H 1.58", "film's_strain_energy_eV": 0.32, "film's_bonds_changed": "none", "gas's_atoms_from_its_centre_Å": "N -0.32 -0.11 0.54; O 0.28 0.09 -0.47", "film's_atoms_within_4_Å_of_that_centre": "H 0.62 1.57 -1.66; H 0.50 1.52 1.81; H -0.30 2.43 0.24; H -1.88 -1.58 -0.35; N -1.26 -2.07 -0.99; N 0.93 -1.41 2.01; H 1.81 2.04 0.00; H -2.47 0.71 1.11; H 0.18 -1.06 2.59; Si 2.15 -0.17 2.01; N 1.33 1.28 2.35; N -0.93 2.76 0.98; Si -1.08 -1.34 -2.61; N 0.12 2.34 -2.08; H 0.36 -1.24 -2.91; Si -2.45 2.11 0.64; N 3.24 -0.06 0.63; Si 3.13 1.45 -0.22; N -1.77 0.30 -3.03; H 2.53 -2.42 -0.70; Si -1.52 2.04 -2.51; N -2.77 2.05 -1.10; Si -0.65 -3.58 -0.36; N 3.30 0.98 -1.87"}}, "barrier_to_diffusion_eV": {"r²SCAN+rVV10": 0.96, "rev-vdW-DF2": 1.06, "PBE0-D3(BJ)": 1.08, "r²SCAN": 1.0}, "the_step_across_that_top_in_r²SCAN+rVV10": {"gas's_move_Å": 1.8, "film's_largest_move_Å": 0.6, "smallest_ring_found_that_the_gas_passes_through": "Si₈N₈", "larger_ring_found_around_the_gas_at_the_top": "Si₉N₉", "top_above_the_minima_on_its_two_sides,_at_the_relaxations'_settings_eV": [0.04, 0.11]}}}, "notes_on_the_results": {"doubts": ["The gas broke up or bonded to the film in r²SCAN+rVV10's runs at 5 of 22 sites and tops. Those runs are left out. Many starts force it into tight places, so that share isn't a likelihood. Such a reaction could hold it more tightly, or carry it through in another form. A path also has to go round any hop in which it reacts, which can make the barrier far higher.", "At cell 1's highest top, the gas has taken 0.4 of an electron, so it's partly an ion, which semilocal functionals tend to favour.", "In r²SCAN+rVV10 the gas reacts with the film on its way down from cell 2's highest top. That top is still counted, but the gas wouldn't stay whole on that path.", "At cell 2's highest top, the gas has taken 0.4 of an electron, so it's partly an ion, which semilocal functionals tend to favour.", "At cell 2's highest top, some of the gas's spin has passed to the film.", "In r²SCAN+rVV10 the gas reacts with the film on its way down from cell 3's highest top. That top is still counted, but the gas wouldn't stay whole on that path.", "In r²SCAN+rVV10 the gas reacts with the film on its way down from cell 4's highest top. That top is still counted, but the gas wouldn't stay whole on that path.", "In cell 5, 1 of r²SCAN+rVV10's relaxations to a site didn't converge, so a lower site may have been missed."]}, "run_times": ["r²SCAN+rVV10 relaxation and vibrations of the free gas, in VASP (2 atoms): 623 s on 16 vCPUs (Intel Xeon).", "single points in r²SCAN+rVV10, then rev-vdW-DF2, then r²SCAN, then PBE0-D3(BJ), in VASP, 16 runs (2 to 134 atoms): 379 to 2,840 s each on 16 vCPUs (AMD EPYC, Intel Xeon).", "r²SCAN+rVV10 relaxation of the film alone, in VASP, 7 runs (132 atoms): 137 to 506 s each on 16 vCPUs (AMD EPYC, Intel Xeon).", "the search for sites and paths with the learned potential PET-MAD-S 1.6, 5 runs (134 atoms): 4,023 to 7,505 s each on 16 vCPUs (AMD EPYC).", "r²SCAN+rVV10 relaxation of the gas at a site, in VASP, 22 runs (134 atoms): 424 to 4,401 s each on 16 vCPUs (AMD EPYC, Intel Xeon).", "r²SCAN+rVV10 search for the saddle at a top, in VASP, 23 runs (134 atoms): 721 to 4,354 s each on 16 vCPUs (AMD EPYC, Intel Xeon).", "r²SCAN+rVV10 relaxations from both sides of the highest top, in VASP, 5 runs (134 atoms): 1,303 to 3,852 s each on 16 vCPUs (AMD EPYC).", "single points in r²SCAN+rVV10, in VASP, 10 runs (132 atoms): 224 to 522 s each on 16 vCPUs (AMD EPYC, Intel Xeon).", "r²SCAN+rVV10 vibrations of the gas in the held film, in VASP, 10 runs (134 atoms): 1,145 to 1,894 s each on 16 vCPUs (AMD EPYC, Intel Xeon)."]}